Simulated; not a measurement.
{"formula": "PuI2F", "space_group": "R3m", "property": "magnetic ground state among collinear orders", "method": {"name": "r²SCAN+rVV10", "program": "dft", "known_error": "On compounds of Ce, Yb and the actinides in our tests, it told rightly whether a magnet has a net moment or is an antiferromagnet in 29 of 41, and gave moments to 30 of 43 that have no magnetic order."}, "notes": ["The moments are spins alone, and a site's is that within a sphere whose radius is about 0.4 of its atom's shortest bond.", "A label such as I1 counts that element's sites, in the structure's order.", "The values with spin–orbit coupling rest on a further run, with no atom moved and the spins started along c. All the others leave it out. A small change in an actinide's spin doesn't show that the coupling matters little.", "A partly filled 5f shell has several states in r²SCAN, and a calculation can end in one that is up to 0.1 eV per atom above the lowest, with another gap and another ranking of the magnetic orders.", "The moments on plutonium are the spins alone, without the orbital moment, which opposes the spin and is usually as large or larger. The real moments on plutonium, and their order, may be quite different, or they may vanish. With five 5f electrons plutonium's real moment is about 1 μB at most, and with six it is zero, so a larger spin here doesn't mean a larger real moment.", "r²SCAN puts the filled 5f levels of plutonium too high and the empty ones too low, so the real gap may be much wider than r²SCAN's, as it was by 1.5 to 2 eV in our tests of three dioxides.", "With spin–orbit coupling a gap in r²SCAN+rVV10 is usually too narrow, so it needn't be nearer the real one than the gap without."], "caution": "Some of these results are doubtful; see the notes after them.", "structure": {"cell": {"a": 4.196, "c": 23.385}, "sites": [["Pu", "3a", 0, 0, 0], ["I", "3a", 0, 0, 0.2399], ["I", "3a", 0, 0, 0.4268], ["F", "3a", 0, 0, 0.6661]], "relaxed_in": "r²SCAN+rVV10", "starting_structure": "a calculated one from the Alexandria database"}, "values": {"magnetic_order": "ferromagnetic", "kind_of_order_is_decided_in_this_method": false, "net_moment_μB_per_formula_unit": 5.0, "magnetisation_T": 0.49, "site_moments_μB": {"Pu": 4.5, "I1": -0.04, "I2": -0.04}, "with_spin_orbit": {"sizes_of_spin_moments_μB": {"Pu": 4.33}, "net_spin_moment_μB_per_formula_unit": 4.85}, "without_it_on_the_same_k_points": {"sizes_of_spin_moments_μB": {"Pu": 4.5}, "net_spin_moment_μB_per_formula_unit": 5.0}, "list_of_orders_from_another_structure_or_filling": [{"order": "parallel spins", "energy_meV_per_magnetic_atom": 0}, {"order": "spins opposed in none of the Pu–Pu pairs at 4.19 Å and all at 8.16 Å", "energy_meV_per_magnetic_atom": 0.2}, {"order": "spins opposed in half of the Pu–Pu pairs at 4.19 Å and all at 8.16 Å", "energy_meV_per_magnetic_atom": 9.9}, {"order": "spins opposed in all of the Pu–Pu pairs at 4.19 Å and all at 8.16 Å", "energy_meV_per_magnetic_atom": 35}]}, "ground_state": {"method": "r²SCAN+rVV10", "program": "dft", "energy_above_hull_meV_per_atom": 0}, "notes_on_the_results": {"notes": ["By their coarse meshes of k-points, the list's energies can be several meV off.", "The runs in the list of orders had another structure, spin state or filling of the orbitals than the ground state, so their energies don't measure the coupling of its spins.", "The magnetic order is undecided, since the lowest states are too close to rank with confidence. One of them has opposed spins and no net moment, and the values are for another.", "This is the lowest state found from 18 collinear starts. The list's distances and energies, per Pu, are from rougher runs with fewer k-points, on one structure close to the final one. With the two compared states relaxed and with the full k-points, the best other state lies 0.3 meV per Pu higher. The list leaves out further states, from +36 up.", "Parallel spins gain 95 meV per Pu on leaving the crystal's symmetry, under which the electrons share a degenerate level's orbitals equally. That comes from filling some of those orbitals rather than others, together with the distortion, and mostly from the filling if the atoms hardly move.", "Spin–orbit coupling, which the search of orders leaves out, splits an f shell's levels by itself, so the real crystal may gain nothing by distorting.", "A distortion to a lower symmetry strains the crystal by up to 0.3% and shifts atoms by up to 0.02 Å, which is averaged out in the structure that is given."]}}